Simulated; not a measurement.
{"formula": "Ti2Cr3Mn", "space_group": "R-3m", "property": "magnetic ground state among collinear orders", "method": {"name": "r²SCAN", "program": "dft", "known_error": "On metals of V to Ni other than oxides and halides in our tests, it told rightly whether a magnet has a net moment or is an antiferromagnet in 82 of 96, made strong magnets' net moments 14% too large on average, and gave moments to 13 of 22 that have no magnetic order. Its competing phases and elements may have used any of our builds. Put on one zero, their energies agreed within 0.13 meV per atom in nine of ten, but about one magnetic run in fifty ended in another state."}, "notes": ["The moments are spins alone, and a site's is that within a sphere whose radius is about 0.4 of its atom's shortest bond.", "r²SCAN puts the magnetic metals Cr, Fe and Co too low in energy beside many of their compounds, so one that has been made can seem unstable, most of all where that element is among its competing phases.", "Plain r²SCAN's moments in the antiferromagnetic metals that we tested were about right where the measured ones are large, but 1 to 2 μB too high where those are about 2 μB or less. Plain r²SCAN also gives moments, small or large, to many metals that have no magnetic order."], "caution": "Some of these results are doubtful; see the notes after them.", "structure": {"cell": {"a": 4.79, "c": 11.896}, "sites": [["Ti", "6c", 0, 0, 0.3748], ["Cr", "9d", 0.5, 0, 0.5], ["Mn", "3a", 0, 0, 0]], "relaxed_in": "r²SCAN", "starting_structure": "a calculated one from the Alexandria database"}, "values": {"magnetic_order": "antiferromagnetic", "kind_of_order_is_decided_in_this_method": true, "net_moment_μB_per_formula_unit": 0.0, "site_moments_μB": {"Ti": [0.17, -0.17], "Mn": [1.48, -1.48]}, "list_of_orders": [{"order": "the ground state's order (spins opposed in half of the Mn–Mn pairs at 4.80 Å)", "energy_meV_per_magnetic_atom": -22}, {"order": "spins opposed in 2/3 of the Mn–Mn pairs at 4.80 Å (0.8 μB on Mn)", "energy_meV_per_magnetic_atom": -3.8}, {"order": "no moments", "energy_meV_per_magnetic_atom": 0}]}, "ground_state": {"method": "r²SCAN", "program": "dft", "energy_above_hull_meV_per_atom": 86}, "notes_on_the_results": {"notes": ["By their coarse meshes of k-points, the list's energies can be several meV off.", "Spins are parallel out to 4.79 Å, and opposed in all of the Mn–Mn pairs at 4.83 Å and in all at 6.81 Å. The spins form alternating (001) layers, 4.0 Å apart.", "This is the lowest state found from 16 collinear starts. The list's distances and energies, per Mn, are from rougher runs with fewer k-points, on the structure relaxed from parallel spins. With the two compared states relaxed and with the full k-points, this state lies 32 meV per Mn below the state without moments. The list leaves out further states, from −5.7 up."]}}